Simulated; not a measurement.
{"formula": "Al2CS", "space_group": "P-4m2", "property": "band gap under pressure", "method": {"name": "r²SCAN, from cells of slightly less and more volume with the shape and atoms relaxed, at 0 K", "program": "dft", "known_error": "In our tests of r²SCAN on nine mostly stiff crystals without moments, the gap's dE/d ln V was on average 1.0 eV from the measured one and its dE/dP 7 meV per GPa, though a soft crystal's error per GPa can be many times that."}, "caution": "Some of these results are doubtful; see the notes after them.", "structure": {"cell": {"a": 3.443, "c": 5.131}, "sites": [["Al", "2g", 0, 0.5, 0.1885], ["C", "1a", 0, 0, 0], ["S", "1c", 0.5, 0.5, 0.5]], "relaxed_in": "r²SCAN", "starting_structure": "a calculated one from the Open Quantum Materials Database"}, "values": {"gap_slope_with_pressure_meV_per_GPa": -3.7, "gap_slope_with_log_volume_eV": 0.46, "least_direct_gap_slope_with_log_volume_eV": -0.72, "hydrostatic_bulk_modulus_GPa": 123}, "ground_state": {"method": "r²SCAN", "program": "dft", "energy_above_hull_meV_per_atom": 48, "band_gap_eV": 0.8, "magnetic_order": "none"}, "notes_on_the_results": {"notes": ["With 2% less and more volume (steps of 0.02 in ln V), and the shape and atoms relaxed, the pressure changes by +2.55 and −2.35 GPa, which is a bulk modulus of 123 GPa. Each 1% of volume changes a by 0.34% and c by 0.33%.", "The r²SCAN gap changes by −10 meV when squeezed and by +9 meV when stretched, so dE/d ln V is 0.46 eV and dE/dP is −3.7 meV per GPa.", "The least direct gap changes by +14 meV when squeezed and by −15 meV when stretched, so its dE/d ln V is −0.72 eV and its dE/dP is 5.9 meV per GPa.", "A slope of under 1 eV in the volume is within the method's error, so even its sign is unsure.", "The remaining notes are on the crystal's structure and ground state.", "The crystal lies 48 meV per atom above another structure of this formula, one from OQMD in space group I-42d.", "At its size, the gap in r²SCAN is typically 20 to 40% too narrow, by our tests, and can be under half the real one."]}, "run_times": {"this_property": ["r²SCAN relaxation in a fixed cell, 5 runs (4 atoms, 640 k-points): from 8 s (1 step) to 11 s (3 steps) on 4 vCPUs (AMD EPYC), summing to 46 s.", "r²SCAN single point with band energies, 3 runs (4 atoms, 384 k-points, bands at 58 k-points): 6 to 7 s each on 4 vCPUs (AMD EPYC), summing to 20 s.", "Together these used 4.4 vCPU-minutes."]}}